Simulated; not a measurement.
{"formula": "WSi2", "space_group": "I4/mmm", "property": "relaxed structure and ground state", "method": {"name": "PBE0", "program": "dft", "in_general": "The crystal is relaxed with density functional theory in a plane-wave PAW code, using PBE0, a hybrid functional with a quarter of exact exchange, with spin. DFT starts from a learned potential's guess (PET-MAD or PET-OMat) where that lies near the starting structure, and from the starting structure too where the guess goes far. A few collinear magnetic orders are tried wherever a moment survives, and the relaxation keeps the starting symmetry unless such an order lowers it. All this is at 0 K, for perfectly ordered crystals, without zero-point energy, spin–orbit coupling, a Hubbard U or long-range dispersion forces. Here r²SCAN relaxes each crystal first and searches its magnetic orders. PBE0 then relaxes it again on a coarser k-mesh, and its energy is corrected to the usual mesh by the change that r²SCAN shows between the two. In HSE06, where we tested it, that leaves an error of about 2 meV per atom in an insulator, and up to 20 in a metal. Where both functionals give a crystal no moments and a gap of over 0.15 eV, and r²SCAN shows that the coarser mesh displaces its structure, that is corrected in the same way."}, "notes": ["PBE0 began from r²SCAN's result, and ran on a coarser k-mesh. Its energy is corrected to the usual mesh by the change that r²SCAN shows between the two, which in a metal leaves it uncertain by 5 to 20 meV per atom."], "values": {"volume_Å3_per_atom": 13.34, "density_g_per_cm3": 9.96, "formation_energy_eV_per_atom": -0.382, "band_gap_eV": 0.0, "magnetic_order": "none"}, "structure": {"cell": {"a": 3.204, "c": 7.798}, "sites": [["W", "2a", 0, 0, 0], ["Si", "4e", 0, 0, 0.335]], "relaxed_in": "PBE0", "starting_structure": "a measured one from the Crystallography Open Database", "before_relaxation": {"space_group": "I4/mmm", "cell": {"a": 3.214, "c": 7.83}, "sites": [["W", "2a", 0, 0, 0], ["Si", "4e", 0, 0, 0.3347]]}}, "measured": ["Measured at an unlisted temperature: a = 3.214 Å and c = 7.830 Å (Materials Research Society Symposia Proceedings 646 N4.3.1, 2001; COD 1532195). The relaxed volume is 1.0% smaller. In the measured cell, the relaxed fractional coordinates put every atom within 0.01 Å of its measured place."], "notes_on_the_results": {"notes": ["Relaxed WSi₂: space group I4/mmm, 3 atoms in the primitive cell, 13.34 Å³ per atom, 9.96 g/cm³", "Neighbours: W has 10 Si at 2.61 Å and 4 W at 3.20 Å. Si has 5 Si (1 at 2.57 and 4 at 2.63 Å) and 5 W at 2.61 Å.", "Formation energy: −0.382 eV per atom, from bcc W (space group Im-3m) and Si (space group Fd-3m).", "Magnetism: no moments. No lower state with moments came from a search in r²SCAN, or from a start with high spins in PBE0.", "r²SCAN had relaxed the crystal to 13.42 Å³ per atom.", "Band gap (PBE0): none, so it is a metal."]}, "run_times": {"this_calculation": ["r²SCAN single point, 6 runs (3 atoms): from 5 s (512 k-points) to 12 s (5,400 k-points) on 4 vCPUs (Intel Xeon), summing to 51 s.", "r²SCAN relaxation (3 atoms, 972 k-points, 5 steps): 12 s on 4 vCPUs (Intel Xeon).", "r²SCAN relaxation (3 atoms, 5,400 k-points, 5 steps): 5 s on 16 vCPUs (Intel Xeon).", "PBE0 single point, 3 runs (3 atoms, 512 k-points): from 31 s to 24 min (spin-polarised) on 16 vCPUs, summing to 39 min.", "PBE0 relaxation (3 atoms, 512 k-points, 4 steps): 10 min on 16 vCPUs (AMD EPYC).", "Together these used 13 vCPU-hours."]}}